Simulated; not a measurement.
{"formula": "BiOS", "space_group": "I4/mmm", "property": "Seebeck coefficient against doping and temperature", "of": {"carriers": "electrons"}, "method": {"name": "Boltzmann equation at a constant relaxation time, on r²SCAN's bands with spin–orbit coupling and without rVV10", "program": "The DFT code and BoltzTraP2 26.3.1", "known_error": "In our tests on 18 doped crystals with gaps under 1 eV in r²SCAN, it missed 76 measured coefficients by 24 μV/K in the median, and nine in ten by under 100."}, "notes": ["BoltzTraP2 interpolated the bands from 602 k-points that symmetry leaves distinct, and misses further points near the edges by about 1 meV.", "The undoped values hang on the gap, and the coefficient above all on the assumption that electrons and holes have the same relaxation time. At 300 K they hold only for a perfect crystal, since a real one's defects can outnumber so few carriers. At 300 K the coefficient can be tens of μV/K off, since the sums count no state over 18 kT from the Fermi level.", "Each mass is that of one parabolic band with as many electrons and the same conductivity or Seebeck coefficient. Those are of the electrons alone, and count the undoped crystal's own among them.", "The values without an axis are for grains of all orientations side by side.", "While one sign of carrier conducts, the coefficient depends on how the relaxation time changes with energy, and not on its length. The second set of values has scattering in proportion to the density of states, which in doped crystals missed measurements by more, nearly always falling short, and sometimes had the wrong sign.", "Doping only moves the Fermi level in the static crystal's bands, which is crude at 10²¹ per cm³. Phonon drag and polarons are left out, and whether the crystal can be so doped or so heated isn't calculated.", "The remaining notes are on the crystal's structure and ground state.", "Without spin–orbit coupling, the gap in r²SCAN+rVV10 of a compound of Pb, Bi or Po can be far wider than the real one, as it is in PbTe and Bi₂Te₃.", "With spin–orbit coupling a gap in r²SCAN+rVV10 is usually too narrow, so it needn't be nearer the real one than the gap without."], "caution": "Some of these results are doubtful; see the notes after them.", "structure": {"cell": {"a": 3.915, "c": 14.578}, "sites": [["Bi", "4e", 0, 0, 0.1629], ["O", "4d", 0, 0.5, 0.25], ["S", "4e", 0, 0, 0.4291]], "relaxed_in": "r²SCAN+rVV10", "starting_structure": "a calculated one from the Alexandria database"}, "values": {"net_doping_per_cm3": [1e+18, 1e+19, 1e+20, 1e+21], "seebeck_coefficient_microvolt_per_K": {"300 K": [-406, -212, -61, null], "600 K": [-219, -282, -112, null], "900 K": [-40, -165, -149, null]}, "seebeck_coefficient_with_scattering_by_density_of_states_microvolt_per_K": {"300 K": [-374, -184, -43, null], "600 K": [-399, -255, -84, null], "900 K": [-288, -259, -115, null]}, "seebeck_coefficient_by_axis_microvolt_per_K": {"a": {"300 K": [-404, -210, -59, null], "600 K": [-222, -279, -109, null], "900 K": [-38, -162, -146, null]}, "c": {"300 K": [-437, -240, -74, null], "600 K": [-193, -308, -130, null], "900 K": [-61, -188, -169, null]}}, "conductivity_over_relaxation_time_1e18_per_ohm_m_s": {"300 K": [0.078, 0.78, 7.5, null], "600 K": [0.15, 0.77, 7.4, null], "900 K": [0.99, 1.3, 7.3, null]}, "conductivity_over_relaxation_time_by_axis_1e18_per_ohm_m_s": {"a": {"300 K": [0.11, 1.1, 10, null], "600 K": [0.2, 1.1, 9.9, null], "900 K": [1.3, 1.7, 9.6, null]}, "c": {"300 K": [0.017, 0.18, 2.4, null], "600 K": [0.043, 0.22, 2.5, null], "900 K": [0.31, 0.41, 2.6, null]}}, "undoped_seebeck_coefficient_microvolt_per_K": {"300 K": -40, "600 K": -26, "900 K": -21}, "undoped_seebeck_coefficient_with_scattering_by_density_of_states_microvolt_per_K": {"300 K": -814, "600 K": -422, "900 K": -290}, "undoped_seebeck_coefficient_by_axis_microvolt_per_K": {"a": {"300 K": -70, "600 K": -33, "900 K": -19}, "c": {"300 K": 244, "600 K": 28, "900 K": -41}}, "undoped_conductivity_over_relaxation_time_1e18_per_ohm_m_s": {"300 K": 0.00038, "600 K": 0.12, "900 K": 0.97}, "undoped_conductivity_over_relaxation_time_by_axis_1e18_per_ohm_m_s": {"a": {"300 K": 0.00052, "600 K": 0.16, "900 K": 1.3}, "c": {"300 K": 0.00011, "600 K": 0.037, "900 K": 0.31}}, "undoped_carriers_of_each_sign_per_cm3": {"300 K": 2800000000000000.0, "600 K": 9.9e+17, "900 K": 8.5e+18}, "fermi_level_above_the_conduction_band_bottom_eV": {"300 K": [-0.06, 0.01, 0.15, null], "600 K": [-0.15, -0.04, 0.14, null], "900 K": [-0.12, -0.08, 0.12, null]}, "conductivity_mass_in_electron_masses": {"300 K": [0.36, 0.36, 0.37, null], "600 K": [0.37, 0.37, 0.38, null], "900 K": [0.38, 0.38, 0.39, null]}, "seebeck_mass_in_electron_masses": {"300 K": [0.51, 0.5, 0.45, null], "600 K": [0.47, 0.47, 0.44, null], "900 K": [0.45, 0.45, 0.44, null]}, "highest_power_factor_over_relaxation_time_1e10_W_per_m_K2_s": {"300 K": 3.9, "600 K": 9.6, "900 K": 17}, "doping_at_that_power_factor_per_cm3": {"300 K": 2e+19, "600 K": 6e+19, "900 K": 6e+20}, "seebeck_coefficient_at_that_power_factor_microvolt_per_K": {"300 K": -150, "600 K": -145, "900 K": -68}, "with_a_coefficient_of_at_least_100_microvolt_per_K": {"highest_power_factor_over_relaxation_time_1e10_W_per_m_K2_s": {"900 K": 16}, "doping_at_that_power_factor_per_cm3": {"900 K": 1e+20}, "seebeck_coefficient_at_that_power_factor_microvolt_per_K": {"900 K": -134}}, "gap_of_these_bands_eV": 0.51}, "ground_state": {"method": "r²SCAN+rVV10", "program": "dft", "energy_above_hull_meV_per_atom": 81, "magnetic_order": "none"}, "notes_on_the_results": {"notes": ["The undoped crystal's own electrons and holes change the coefficient by 10 μV/K or more up to 10¹⁸ per cm³ at 600 K and up to 10¹⁹ at 900 K, and the second set's often at heavier doping and lower temperature too. Those values hang on the gap, and on giving electrons and holes the same relaxation time. r²SCAN usually makes a gap too narrow. HSE06 gives these bands a gap of 0.92 eV.", "The bands have a gap of 0.51 eV, against a gap of 0.64 eV without spin–orbit coupling.", "Within 0.3 eV of their bottom, the conduction bands have minima at Γ (one valley).", "A null Seebeck coefficient at one doping is where the Fermi level would lie over 0.5 eV beyond the gap, which wasn't calculated.", "The highest power factor is sought among the dopings of 10¹⁷ to 10²¹ per cm³ that give the coefficient the carriers' own sign, and leave the Fermi level within 0.5 eV of the gap. At 900 K it is still rising at one of those limits. At 900 K its coefficient is under 100 μV/K in size, so the carriers' own conduction of heat would leave a poor thermoelectric."]}, "run_times": {"this_property": ["r²SCAN single point, 2 runs (6 atoms): 5 s (72 k-points) and 8 s (400 k-points) on 4 vCPUs (AMD EPYC).", "r²SCAN single point with band energies, 2 runs (6 atoms, 243 k-points): 6 s (bands at 19 k-points) and 9 s (bands at 128 k-points) on 4 vCPUs (AMD EPYC).", "r²SCAN+SOC single point with band energies, 2 runs (6 atoms, 243 k-points): 9 s (bands at 48 k-points) and 24 s (bands at 160 k-points) on 4 vCPUs (Intel Xeon 6975P-C).", "r²SCAN+SOC single point with band energies, 2 runs (6 atoms, 243 k-points): 15 s (bands at 175 k-points) and 40 s (bands at 259 k-points) on 16 vCPUs.", "BoltzTraP2, band interpolation and Boltzmann transport (6 atoms, 4 bands, 602 irreducible k-points): 26 s on 4 vCPUs (AMD EPYC).", "BoltzTraP2, band interpolation and search for valleys (6 atoms, 4 bands, 602 irreducible k-points): 21 s on 4 vCPUs (Intel Xeon).", "Together these used 22 vCPU-minutes."]}}